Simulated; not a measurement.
{"formula": "MgCdSe2", "space_group": "P3m1", "property": "point defect", "of": {"defect": "interstitial H"}, "method": {"name": "DD-RSH-CAM supercell at one k-point, with the atoms held where r²SCAN+rVV10 left them after a search in PBEsol, and corrected for its size", "program": "VASP 6.6.1, with our DFT code for the band gap and the permittivities, and pydefect 0.10.1 for the correction", "known_error": "Hydrogen's levels were 0.13 eV from measured ones on average in eight semiconductors."}, "notes": ["Charges from +1 to −1 were calculated, in a supercell of 48 atoms whose images lie 11.0 Å apart. There, at one mean-value k-point, away from Γ, VASP relaxed twelve defect structures with PBEsol, and then, with r²SCAN+rVV10, the best at each charge that the defect held. A relaxation stops, often at its first step in the second functional, once it is predicted to gain under 4 meV more in the first or 8 meV in the second, and that gain is counted. One that runs out of steps may have up to 50 meV left. The size correction (after Kumagai and Oba) uses a static permittivity of 7.8 to 8.2 by axis.", "Only its likeliest places were calculated, so a lower one may have been missed. Only the nearest neighbours are listed, so longer bonds may be left out.", "The remaining notes are on the crystal's structure and ground state.", "The gap in r²SCAN+rVV10 is typically 20 to 30% too narrow, by our tests."], "values": {"host_band_gap_eV": 3.09, "stable_charges": [1, -1], "transition_levels": [{"charges": "+1/-1", "above_valence_band_eV": 2.2, "below_conduction_band_eV": 0.89}]}, "structure": {"cell": {"a": 4.262, "c": 6.922}, "sites": [["Mg", "1a", 0, 0, 0], ["Cd", "1b", "1/3", "2/3", 0.4932], ["Se", "1a", 0, 0, 0.6285], ["Se", "1b", "1/3", "2/3", 0.1111]], "relaxed_in": "r²SCAN+rVV10", "starting_structure": "a calculated one from the Open Quantum Materials Database"}, "ground_state": {"method": "r²SCAN+rVV10", "program": "our DFT code", "energy_above_hull_meV_per_atom": 13, "magnetic_order": "none"}, "notes_on_the_results": {"notes": ["VASP then ran DD-RSH-CAM on three of the defect's structures and on the perfect cell, with the atoms held. Those are the states that were stable in r²SCAN or might become so, and the hybrid hasn't tested any other charge. The valence-band top is the perfect cell's highest level, moved by r²SCAN's step from its k-point to the true top, and the gap of 3.1 eV is DD-RSH-CAM's by our DFT code. DD-RSH-CAM's share of exact exchange falls from 100% at short range to 19% at long range, which is the inverse of the crystal's electronic permittivity, and is half way between at 0.4 Å.", "As the Fermi level rises through the gap, the defect's charge goes from +1 to −1. (+1/−1) lies 2.20 eV above the valence-band top and 0.89 eV below the conduction-band bottom. It takes more than one electron at once (negative U), and there the charge 0 lies 0.77 eV higher.", "Counting from the valence-band top, the study from r²SCAN+rVV10's energies, in HSE06's gap of 2.4 eV, has (+1/−1) at 1.60 eV. That puts (+1/−1) 0.76 eV below HSE06's conduction-band bottom.", "At a charge of +1, it has 1 Se at 1.47 Å, and one Mg atom has moved 1.4 Å away from it. At a charge of −1, it has 3 Mg at 2.04 Å."]}, "run_times": {"this_property": ["Our DFT code, r²SCAN DFPT permittivity and Born charges with their ground state (4 atoms, 196 k-points, further k-points of its own for the field's response): 46 s on 4 vCPUs (AMD EPYC).", "Our DFT code, RPA@r²SCAN dielectric matrix at one q-point with its ground state (4 atoms, 9 k-points, 977 empty bands, 150 eV screening cutoff): 23 s on 16 vCPUs (Intel Xeon).", "Our DFT code, DD-RSH-CAM single point (4 atoms, 108 k-points): 15 s on 16 vCPUs (Intel Xeon).", "Our DFT code, r²SCAN single point, 2 runs (4 atoms): 7 s (108 k-points) and 9 s (450 k-points) on 4 vCPUs (AMD EPYC).", "Our DFT code, r²SCAN single point with band energies, 2 runs (4 atoms, 108 k-points): 6 s (bands at 3 k-points) and 8 s (bands at 69 k-points) on 4 vCPUs (AMD EPYC).", "Our DFT code, HSE06 single point (4 atoms, 108 k-points): 12 s on 16 vCPUs (Intel Xeon).", "Our DFT code, r²SCAN single point with band energies (4 atoms, 240 k-points, bands at 4 k-points): 10 s on 4 vCPUs (Intel Xeon).", "Our DFT code, r²SCAN DFPT Γ-point phonons, permittivity and Born charges with their ground state (4 atoms, 196 k-points, further k-points of its own for the field's response): 58 s on 4 vCPUs (Intel Xeon).", "pydefect, finite-size charge corrections, 14 runs: 2 to 3 s each on 4 vCPUs (AMD EPYC), summing to 29 s.", "Its runs, timed or not, include those on the perfect crystal, and the semilocal search for the defect's structures."]}}